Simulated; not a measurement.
{"formula": "Ni3Pt", "space_group": "Pm-3m", "property": "dilute substitutional solute", "of": {"solute": "Mn"}, "method": {"name": "r²SCAN supercell, relaxed in a fixed cell and corrected for its strain", "program": "dft", "known_error": "In pure non-magnetic metals, plain r²SCAN missed 22 measured heats of solution by 0.13 eV on average and up to 0.5, 32 changes of volume by 0.6 Å³ and up to 3.8, with transition metals' the worst, and 18 bindings with a vacancy by 0.07 eV and up to 0.2, and all three heats at saturation were 0.3 to 0.7 eV too high; no compound was checked; no magnet was checked in this functional."}, "notes": ["One atom of Mn took the place of one of Ni or Pt in a ferromagnetic supercell of 64 atoms that repeats every 10.2 Å, and the atoms were relaxed in the fixed cell. Each of two unlike sites was calculated.", "No site between the atoms was calculated. Each relaxation kept its starting symmetry, so a lower form with less would have been missed. Zero-point motion and the entropy of vibrations are left out.", "The values leave out spin–orbit coupling.", "The remaining notes are on the crystal's structure and ground state.", "r²SCAN can give a metal moments that are too large, or that the real one lacks, and can choose the wrong order."], "structure": {"cell": {"a": 3.623}, "sites": [["Ni", "3c", 0, 0.5, 0.5], ["Pt", "1a", 0, 0, 0]], "relaxed_in": "r²SCAN", "starting_structure": "a calculated one from the Materials Project"}, "values": {"replaces": "Ni", "heat_of_solution_from_its_element_eV": -0.98, "chemical_potential_of_the_replaced_atom_for_that_heat_from_its_element_eV": -0.05, "heat_of_solution_at_saturation_eV": 0.23, "change_of_volume_Å3_per_solute_atom": 3.1, "solute_moment_μB": 3.7}, "ground_state": {"method": "r²SCAN", "program": "dft", "energy_above_hull_meV_per_atom": 0, "magnetic_order": "ferromagnetic"}, "notes_on_the_results": {"notes": ["Its heat of solution on Ni is −0.98 eV, counted from antiferromagnetic δ-Mn (space group Im-3m, lower in r²SCAN than its usual form), so dissolving it gives off heat. That is for the growth of the host that favours the solute most, with a chemical potential, counted from the element at 0 K, of −0.05 eV for Ni, in equilibrium with solid NiPt from the Materials Project. It would be −0.82 eV on Pt, in the growth that favours each. So those differences aren't site preferences. In a growth in which the host is poorest in Ni, the Mn prefers the site of Ni to that of Pt by 0.30 eV. In a growth in which the host is poorest in Pt, the Mn prefers the site of Ni to that of Pt by 0.11 eV. At saturation the heat on Ni is 0.23 eV, with chemical potentials, counted from the elements at 0 K, of −1.16 eV for Mn and 0.00 eV for Ni, in equilibrium with elemental Ni and solid MnPt from the Materials Project. The higher that is, the less dissolves.", "Relaxing moves the nearest atoms: 8 Ni by 0.02 Å outwards on average; 4 Pt by 0.01 Å outwards on average. By the cell's stress and the host's bulk modulus, each atom of Mn would swell the crystal by 3.1 Å³, or 26% of a mean atom's volume. The Mn has a moment of 3.68 μB, along the host's. It changes the crystal's net moment by +2.37 μB."]}, "run_times": {"this_property": ["Choice of a supercell: 4 s on 16 vCPUs (AMD EPYC).", "r²SCAN single point, 3 runs (4 atoms, 3,456 k-points, spin-polarised): 12 to 16 s each on 4 vCPUs (AMD EPYC), summing to 44 s.", "r²SCAN single point, 6 runs (64 atoms, spin-polarised): from 37 s (3×3×3 k-mesh) to 7.6 min (6×6×6 k-mesh) on 16 vCPUs (AMD EPYC), summing to 16 min.", "r²SCAN relaxation in a fixed cell, 4 runs (64 atoms, 3×3×3 k-mesh, spin-polarised): from 68 s (4 steps) to 98 s (3 steps) on 16 vCPUs (AMD EPYC), summing to 5.4 min.", "Together these used 5.9 vCPU-hours.", "Its runs, timed or not, include those on the perfect crystal, but not any shared ones behind its elements' energies and its competing phases."]}}